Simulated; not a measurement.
{"formula": "Sc5Ge2Bi", "space_group": "I4/mcm", "property": "plasma frequency and Fermi velocity", "method": {"name": "r²SCAN", "program": "The DFT code and BoltzTraP2 26.3.1", "known_error": "In our tests on 28 metals, its plasma frequencies missed the measured ones by 13% in the median and were mostly too high, most of all in the magnets Fe and FeSn, at 1.7 and 2.6 times the measured."}, "notes": ["BoltzTraP2 interpolated the bands from 399 irreducible k-points. The sums over the Fermi surface are at 300 K, without spin–orbit coupling. The plasma frequency is Drude's, unscreened. All electrons are taken to have one mean free path λ, which isn't calculated. Correlations that make electrons heavier are left out.", "These are the figures of the magnetic order that is given, and can change much with that order.", "The remaining notes are on the crystal's structure and ground state.", "r²SCAN can give a metal moments that are too large, or that the real one lacks, and can choose the wrong order."], "structure": {"cell": {"a": 7.368, "c": 12.804}, "sites": [["Sc", "4c", 0, 0, 0], ["Sc", "16l", 0.1543, 0.6543, 0.1407], ["Ge", "8h", 0.3513, 0.8513, 0], ["Bi", "4a", 0, 0, 0.25]], "relaxed_in": "r²SCAN", "starting_structure": "a calculated one from the Alexandria database"}, "values": {"plasma_frequency_eV": 1.69, "rms_fermi_velocity_1e5_m_per_s": 1.82, "resistivity_times_mean_free_path_1e-16_ohm_m2": 34.8, "lowest_plasma_frequency_eV": 1.68, "highest_plasma_frequency_eV": 1.71, "resistivity_times_mean_free_path_along_best_axis_1e-16_ohm_m2": 33.2, "resistivity_times_mean_free_path_along_worst_axis_1e-16_ohm_m2": 35.6, "spin_polarisation_of_current_percent": 34}, "ground_state": {"method": "r²SCAN", "program": "dft", "energy_above_hull_meV_per_atom": 46, "magnetic_order": "ferromagnetic"}, "notes_on_the_results": {"notes": ["The plasma frequency is 1.68 eV in the ab plane and 1.71 along c, with a root mean square of 1.69.", "The resistivity times λ is 35.6 × 10⁻¹⁶ Ω m² in the ab plane and 33.2 along c, with a harmonic mean of 34.8.", "The mean plasma frequency is 1.38 eV for the majority spin and 0.97 eV for the minority spin, which add in squares. In these sums the two spins have 0.61 and 0.10 states per eV and atom, with root-mean-square velocities of 1.61 and 2.76 × 10⁵ m/s. With one relaxation time, the current's spin polarisation is 34%, in favour of the majority spin."]}, "run_times": {"this_property": ["r²SCAN single point with band energies, 7 runs (16 atoms, 256 k-points, spin-polarised): from 26 s (bands at 30 k-points) to 2.0 min (bands at 320 k-points) on 16 vCPUs (AMD EPYC), summing to 8.3 min.", "BoltzTraP2, band interpolation and Boltzmann transport, 4 runs (16 atoms): from 5 s (20 bands, 66 irreducible k-points) to 7 s (20 bands, 399 irreducible k-points) on 4 vCPUs (AMD EPYC), summing to 25 s.", "Together these used 2.3 vCPU-hours."]}}